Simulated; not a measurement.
{"property": "capture of carriers at a defect's level", "host": "monoclinic HfO₂", "formula": "HfO2", "space_group": "P2_1/c", "defect": "Zr on a site of Hf next to an interstitial N", "symbol": "Zr_Hf–N_i", "level": "(+3/+2)", "method": "Every value is calculated by DFT, and not measured, in our plane-wave PAW DFT code. Each is under its method's name: the screened hybrid HSE06; DD-r²SCAN, which is r²SCAN with a share of 1/ε∞ = 0.22 of unscreened exact exchange; the middle-range hybrid HISS; or plain r²SCAN, whose gap is too narrow. The cell has 144 sites, on r²SCAN's lattice, with one mean-value k-point and smooth cutoffs centred on 510 eV (HSE06 and HISS) and 540 eV (DD-r²SCAN and r²SCAN). Each charge's start came from a search of many sites, shapes and spins in r²SCAN and HSE06, on an earlier build. HSE06 relaxed those starts. To find two states that a downhill path joins, one charge's structure is then given the other charge and relaxed. Each method relaxed both states at those spins, and followed each along the line through the minima, with closed shells kept unpolarised. Lower electronic states were searched for at both minima's structures, and not at the other points. The points take a looser SCF tolerance than the default, which moved a test's energy by under 0.2 meV. Where the carrier leaves its orbital on the defect, the difference of the two curves is extended as a straight line. Levels have Kumagai and Oba's correction (Phys. Rev. B 89, 195205), and count from that method's own band edges. The ions beyond the cell are added, as a second vibration that a point charge displaces, to the relaxation energies, Huang–Rhys factors, light, barriers and cross-sections. Cross-sections follow Alkauskas, Yan and Van de Walle (Phys. Rev. B 90, 075202), on each method's anharmonic curves. All take HSE06's electron–phonon coupling with the bands within 26 meV of the edge, uncorrected for the cell's charge, and a point charge's Sommerfeld factor at HSE06's harmonic mean mass. That analysis is by our own code. There is no spin–orbit coupling, dispersion term, vibrational entropy or narrowing of the gap by vibrations.", "lab_check": {"result": "This kind missed most of the marks that were set before it was compared with measurements. Only its levels passed. The figures are HSE06's, mostly for Si, Ge and GaN, and no gate oxide or silicon nitride was checked.", "levels": "Passed in HSE06 and DD-r²SCAN, and missed in the other two. 55 of 57 were found, and missed by 0.13 eV on average (10% of the gap), and by up to 0.67. DD-r²SCAN's missed by 0.13, HISS's by 0.18 and r²SCAN's by 0.28. Differences within a host missed by 0.14 eV, which is 90% of their mean size, though those over 0.2 eV had the right sign in 93% of pairs. The only three in oxides (Ga₂O₃ and ZnO) were all about 0.4 eV too shallow (34 to 71% of their depth). HSE06's gaps of GaN and AlN are 8% too narrow, and the other hybrids' 5 to 16% too wide. Oxides' gaps may be further off.", "relaxation_energies": "Missed. 20 were too large by 0.17 eV on average (53% of the measured mean), as an offset and not a factor, and the other hybrids' were larger still. In GaN about 0.07 eV of that comes from how the measured ones are defined. Changes within a host were good to 28%, and those over 0.1 eV had the right sign in 96% of pairs. Ten phonon energies were 37% too low, largely as they leave out the ions beyond the cell.", "light": "Missed. All 16 energies were too low, by 0.45 eV on average (17%; DD-r²SCAN's missed by 12% and HISS's by 11%) and by up to 1.3 in ZnO, though changes over 0.2 eV within a host all had the right sign. Ten widths in GaN were within 11% on average, but their order was unreliable.", "cross_sections": "Missed badly. 30 of 44 got a value. The 16 that release under three times their relaxation energy were off by a median factor of 10, and by up to 10⁵. The other 14 were off by a median factor of about 6,000, and by up to 10¹⁰ or more, nearly all too low, as were all 7 at attractive centres.", "barriers": "Missed. The cross-sections' own had a value for only 11, which missed by 0.02 eV on average, or as much as their size. Of the 16 classical barriers on the curves, 8 were under 0.1 eV, and the rest were 0.12 to 2.3 eV. So a high barrier or a small cross-section here doesn't show that the real capture is slow."}, "known_error": "A random sample, of 69 levels of 25 defects, was repeated in HSE06 in a cell about twice as large, at one k-point. In gaps over 2 eV the levels moved by 0.3% of the gap on average, the relaxation energies by 1.5% of their mean and the barriers by 5% of theirs. In narrower gaps those were 1.3%, 7% and 27%, the last mostly in a few cases. Cross-sections typically moved under twofold, but at worst by over 10⁵ (in Ge). By the later, fuller set of those repeats, about one in nine distances between the minima, and one in seven Huang–Rhys factors, moved by 10% or more. Searching 26 crossings in all coordinates changed their barriers by about 20% of their mean, and lowered 5 by over 0.1 eV. In a small cell, VASP's HSE06 repeated 172 sums of the two relaxation energies to 0.3% of their mean in the wider gaps, and to 0.5% in the narrower. In one more it ended in another electronic state, and was 55% higher. A barrier that rests on an extended curve is rough. Searching 61 defects again, with three times the random moves, found a lower state at 7 of their 183 stable charges (4%).", "definitions": "Q is the mass-weighted distance along the straight line from the higher charge's minimum (x = 0) to the lower's (x = 1). A charge's relaxation energy is its energy at the other's structure above its own minimum. Its phonon energy is from the cell's curvature along Q about that minimum, and its Huang–Rhys factor counts the phonons in its relaxation. A barrier on the curves is the least classical energy at which the two states meet, with the carrier at its band's edge. Tunnelling or a crossing off the line can make a real activation energy far lower, and a repulsive centre's field adds to it. Marcus's is (released − λ)²/4λ, for the mean relaxation energy λ, where the two are within twofold. A capture is inverted if it releases more than the final charge's relaxation energy. Light's energies are vertical ones, between the level and that band's edge. They're given where they lie in the gap and both charges keep the carrier on the defect, and don't show that it glows. A width is at half height, for a Gaussian. It takes one vibration along the line for all those in the cell, and so is narrower than they would give wherever soft and stiff ones both take part. A cross-section is for direct capture by many phonons alone, into one final structure, and is the coefficient over √(3kT/m), with the density-of-states mass. It leaves out capture through excited or hydrogen-like states, other vibrations, Auger capture and light, so a real one can be far larger. The carrier is taken to be in its band, though many oxides trap holes by themselves. A host's atom between the sites, with an empty site beside it, has sometimes just swung aside by about 1 Å, with its bonds whole. A small v is a vacancy.", "notes_with_values_in_HSE06_unless_they_name_another_method": ["In this host HSE06 traps a hole with no defect, about 0.11 eV from its band's edge. So a defect binds one only by as much as its level is deeper than that.", "Some of these results are doubtful; see the notes after them."], "band_gap_eV": {"HSE06": 5.72, "DD-r²SCAN": 6.58, "HISS": 6.58, "r²SCAN": 4.59}, "level_above_valence_band_eV": {"HSE06": 0.95, "DD-r²SCAN": 1.2, "HISS": 1.29, "r²SCAN": 0.23}, "distance_between_the_minima_u½Å": {"HSE06": 2.62, "DD-r²SCAN": 2.62, "HISS": 2.66, "r²SCAN": 2.41}, "longest_move_of_an_atom_Å": {"HSE06": 0.15, "DD-r²SCAN": 0.15, "HISS": 0.15, "r²SCAN": 0.15}, "part_of_each_relaxation_energy_from_ions_beyond_the_cell_eV": 0.28, "states": [{"charge": 3, "net_spin_μB": 0, "structure_in_HSE06": "One N lies between the sites, with 2 O at 1.24 to 1.26 Å, 1 Zr at 2.47 Å and 1 Hf at 2.67 Å. One Zr lies on a 7-fold site of Hf, with 7 O at 2.07 to 2.26 Å and 1 N at 2.47 Å. Those two atoms are 2.47 Å apart.", "relaxation_energy_eV": {"HSE06": 1.27, "DD-r²SCAN": 1.33, "HISS": 1.45, "r²SCAN": 0.96}, "phonon_energy_meV": {"HSE06": 37, "DD-r²SCAN": 38, "HISS": 39, "r²SCAN": 35}, "Huang_Rhys_factor": {"HSE06": 30.0, "DD-r²SCAN": 31.0, "HISS": 33.0, "r²SCAN": 23.0}}, {"charge": 2, "net_spin_μB": 1, "structure_in_HSE06": "One N lies between the sites, with 2 O at 1.34 to 1.35 Å, 1 Zr at 2.40 Å and 3 Hf at 2.59 to 2.93 Å. One Zr lies on a 7-fold site of Hf, with 7 O at 2.06 to 2.29 Å and 1 N at 2.40 Å. Those two atoms are 2.40 Å apart.", "relaxation_energy_eV": {"HSE06": 1.4, "DD-r²SCAN": 1.46, "HISS": 1.53, "r²SCAN": 1.21}, "phonon_energy_meV": {"HSE06": 36, "DD-r²SCAN": 37, "HISS": 38, "r²SCAN": 36}, "Huang_Rhys_factor": {"HSE06": 34.0, "DD-r²SCAN": 35.0, "HISS": 37.0, "r²SCAN": 29.0}}], "electron_capture": {"reaction": "Zr_Hf–N_i(+3) + e⁻ → Zr_Hf–N_i(+2)", "centre": "attractive", "energy_released_eV": {"HSE06": 4.77, "DD-r²SCAN": 5.38, "HISS": 5.28, "r²SCAN": 4.36}, "barrier_rests_on_an_extended_curve_in": "HSE06", "barrier_on_the_curves_eV": {"DD-r²SCAN": "over 2.5", "HISS": "over 2.5"}, "Marcus's_barrier_eV": {"HSE06": 2.22, "DD-r²SCAN": "over 2.5", "HISS": 2.41, "r²SCAN": 2.46}, "emitted_light_eV": {"HSE06": 3.37, "DD-r²SCAN": 3.92, "HISS": 3.75, "r²SCAN": 3.15}, "its_width_at_0_K_eV": {"HSE06": 0.6, "DD-r²SCAN": 0.62, "HISS": 0.64, "r²SCAN": 0.58}, "doubts_on_the_cross_section": "In HSE06 the capture releases over three times its relaxation energy, where one vibration gives far too little, and other routes usually take over. An attractive centre often captures much faster through its hydrogen-like states.", "direct_multiphonon_cross_section_at_300_K_cm²": {"HSE06": "under 1e-24", "DD-r²SCAN": "under 1e-24", "HISS": "under 1e-24", "r²SCAN": "under 1e-24"}, "in_HSE06": {"coupling_eV_per_u½Å": 0.019, "coupling_taken_at": "Zr_Hf–N_i(+2)", "Sommerfeld_factor_at_300_K": 31.0}}, "hole_capture": {"reaction": "Zr_Hf–N_i(+2) + h⁺ → Zr_Hf–N_i(+3)", "centre": "repulsive", "energy_released_eV": {"HSE06": 0.95, "DD-r²SCAN": 1.2, "HISS": 1.29, "r²SCAN": 0.23}, "barrier_on_the_curves_eV": {"HSE06": 0.02, "DD-r²SCAN": 0.0, "HISS": 0.0}, "Marcus's_barrier_eV": {"HSE06": 0.03, "DD-r²SCAN": 0.01, "HISS": 0.01, "r²SCAN": 0.17}, "absorbed_light_that_frees_the_carrier_eV": {"HSE06": 2.35, "DD-r²SCAN": 2.66, "HISS": 2.83, "r²SCAN": 1.44}, "doubts_on_the_cross_section": "A point charge overstates the repulsion of so heavy or weakly screened a carrier.", "direct_multiphonon_cross_section_at_300_K_cm²": {"HSE06": 7.7e-21, "DD-r²SCAN": 1.6e-20, "HISS": 1.5e-20, "r²SCAN": 2.6e-23}, "its_range_among_the_hybrids_in_decades": 0.3, "in_HSE06": {"coupling_eV_per_u½Å": 0.011, "coupling_taken_at": "Zr_Hf–N_i(+3)", "Sommerfeld_factor_at_300_K": 6.9e-06, "coefficient_at_300_K_cm³_per_s": 5.1e-14, "cross_section_cm²": {"150 K": 2.1e-22, "450 K": 4.1e-20}, "its_activation_energy_near_300_K_eV": 0.12}}, "agreement_between_methods": {"the_level_lies": {"in the gap's lower half": "HSE06, DD-r²SCAN, HISS and r²SCAN"}, "the_lower_barrier_on_the_curves_is": {"the hole's": "HSE06, DD-r²SCAN, HISS and r²SCAN"}, "the_electron's_capture_is": {"inverted": "HSE06, DD-r²SCAN, HISS and r²SCAN"}, "the_hole's_capture_is": {"not inverted": "HSE06, DD-r²SCAN, HISS and r²SCAN"}, "range_of_λ_among_the_hybrids_as_percent_of_its_mean": 11}, "atoms_in_HSE06": {"orbital_that_takes_the_carrier": "By Löwdin's projections at x = 0.5 and one k-point, which can make like atoms differ, it has 51% on N1 (mostly p), 18% on O1 (mostly p) and 14% on O2 (mostly p), and 1% on the half of the atoms that is furthest from the defect.", "bonds_and_near_distances_that_change_most_Å_from_+3_to_+2": ["Hf3–O1 2.643 → 2.436", "O2–Hf2 2.404 → 2.264", "O1–N1 1.240 → 1.342", "Hf1–O1 2.314 → 2.213", "O2–N1 1.256 → 1.353", "Hf1–N1 2.673 → 2.586"], "columns": "atom | place at x = 0, in Å from the defect's middle | move to x = 1, in Å | moments at x = 0 and 1, in μB | Bader charges likewise", "nearest_atoms": ["N1 | 0.65 0.20 -1.03 | -0.02 0.00 0.00 | 0.00 0.58 | 0.58 0.22", "Zr1 | -0.65 -0.20 1.03 | 0.03 0.01 -0.05 | 0.00 0.00 | 2.74 2.74", "O1 | 0.95 -0.68 -1.85 | -0.01 0.01 -0.15 | 0.00 0.15 | -0.71 -0.87", "O2 | 1.29 1.26 -1.24 | -0.02 0.11 -0.04 | 0.00 0.13 | -0.75 -0.89", "O3 | 0.45 -1.84 0.40 | -0.01 -0.03 -0.01 | 0.00 0.01 | -1.34 -1.34", "O4 | 1.07 0.92 1.33 | -0.01 0.03 0.02 | 0.00 0.01 | -1.34 -1.34", "O5 | 0.07 -0.83 2.93 | 0.01 -0.01 -0.02 | 0.00 0.00 | -1.34 -1.35", "O6 | -2.24 -1.32 2.01 | 0.01 0.01 -0.02 | 0.00 0.00 | -1.40 -1.40", "O7 | -1.37 1.34 -0.38 | -0.03 0.01 0.01 | 0.00 0.02 | -1.38 -1.38", "O8 | -1.76 1.33 2.24 | 0.00 0.01 0.00 | 0.00 0.00 | -1.40 -1.40", "O9 | -1.80 -1.24 -0.61 | -0.01 0.00 -0.01 | 0.00 0.00 | -1.40 -1.40", "Hf1 | 3.07 0.21 -2.17 | -0.10 0.00 0.05 | 0.00 0.01 | 2.71 2.74", "O10 | -0.83 1.35 -2.98 | -0.04 0.01 -0.01 | 0.00 0.00 | -1.41 -1.41", "Hf2 | -0.41 2.92 -1.60 | 0.04 -0.03 0.00 | 0.00 0.02 | 2.74 2.75", "Hf3 | 0.17 -0.13 -4.32 | 0.01 -0.01 0.06 | 0.00 0.01 | 2.76 2.77"]}, "curves_in_HSE06": {"columns": "x | Q in u½Å | the cell's energy in eV above its own minimum, of Zr_Hf–N_i(+3) | of Zr_Hf–N_i(+2). Brackets mark a point that the curve leaves out, as one charge's electrons are changing their state there or before it, and a dash one that wasn't obtained.", "points": ["-1.43 | -3.75 | 2.611 | (6.756)", "-1.07 | -2.80 | 1.411 | 4.901", "-0.71 | -1.87 | 0.612 | 3.345", "-0.36 | -0.95 | 0.152 | 2.087", "0.00 | 0.00 | 0.000 | 1.112", "0.25 | 0.66 | 0.068 | 0.620", "0.50 | 1.31 | 0.264 | 0.273", "0.75 | 1.97 | 0.574 | 0.068", "1.00 | 2.62 | 0.985 | 0.000", "1.36 | 3.56 | 1.710 | 0.137", "1.75 | 4.60 | (2.589) | 0.596", "2.16 | 5.65 | (3.512) | 1.397", "2.58 | 6.77 | – | 2.597"]}, "host_crystal": {"primitive_cell_Å": ["5.1136 0.0000 -0.0068", "0.0000 5.1816 0.0000", "-0.8647 0.0000 5.2237"], "supercell_matrix": [[-1, 2, -1], [1, 2, 1], [2, -1, -1]], "nearest_image_Å": 12.4, "means_over_directions_in_r²SCAN": {"optical_permittivity": 4.55, "static_permittivity": 17.6, "mean_longitudinal_optical_phonon_meV": 83}, "masses_of_one_band_and_valley_in_HSE06": {"electron": {"density_of_states": 1.6, "harmonic_mean": 1.3}, "hole": {"density_of_states": 3.1, "harmonic_mean": 2.7}}}, "notes_on_the_results": {"notes_with_values_in_HSE06_unless_they_name_another_method": ["This Zr_Hf–N_i(+3) lies 0.10 eV above the lowest that was found at that charge, and so is metastable. The level between the two charges' lowest states is at 1.05 eV from the valence band's edge.", "At the other charge's structure Zr_Hf–N_i(+3) has a lower electronic state than the one whose values are given: by 0.08 eV in r²SCAN (net spin 0 μB)."]}, "run_times": ["HSE06 relaxation and search for lower electronic states in our DFT code, 4 runs (145 atoms): 30 to 46 s each on one H100.", "HSE06 in our DFT code: both charges' relaxations, the points of both curves, and the searches for lower electronic states (145 atoms): 257 s on one H100.", "HSE06 relaxation of the perfect supercell, and band edges in the primitive cell, in our DFT code (144 atoms): 19 s on one H200.", "HSE06 electron–phonon couplings with the band edges in our DFT code (145 atoms): 163 s on one H100.", "DD-r²SCAN in our DFT code: both charges' relaxations, the points of both curves, and the searches for lower electronic states (145 atoms): 284 s on one H100.", "DD-r²SCAN relaxation of the perfect supercell, and band edges in the primitive cell, in our DFT code (144 atoms): 17 s on one H200.", "HISS in our DFT code: both charges' relaxations, the points of both curves, and the searches for lower electronic states (145 atoms): 304 s on one H100.", "HISS relaxation of the perfect supercell, and band edges in the primitive cell, in our DFT code (144 atoms): 49 s on one H200.", "r²SCAN in our DFT code: both charges' relaxations, the points of both curves, and the searches for lower electronic states (145 atoms): 1,586 s on 32 vCPUs (AMD EPYC 9755).", "r²SCAN relaxation of the perfect supercell, and band edges in the primitive cell, in our DFT code (144 atoms): 20 s on 32 vCPUs (AMD EPYC)."]}